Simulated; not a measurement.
{"formula": "EuIn2As2", "space_group": "P6_3/mmc", "property": "relaxed structure and ground state", "method": {"name": "PBE0", "program": "our DFT code", "in_general": "The crystal is relaxed with density functional theory in our DFT code, a plane-wave PAW code, using PBE0, a hybrid functional with a quarter of exact exchange, with spin. DFT starts from a learned potential's guess (PET-MAD or PET-OMat) where that lies near the starting structure, and from the starting structure too where the guess goes far. A few collinear magnetic orders are tried wherever a moment survives, and the relaxation keeps the starting symmetry unless such an order lowers it. All this is at 0 K, for perfectly ordered crystals, without zero-point energy, spin–orbit coupling, a Hubbard U or long-range dispersion forces. Here r²SCAN relaxes each crystal first and searches its magnetic orders. PBE0 then relaxes it again on a coarser k-mesh, and its energy is corrected to the usual mesh by the change that r²SCAN shows between the two. In HSE06, where we tested it, that leaves an error of about 2 meV per atom in an insulator, and up to 20 in a metal. Where both functionals give a crystal no moments and a gap of over 0.15 eV, and r²SCAN shows that the coarser mesh displaces its structure, that is corrected in the same way.", "caveats": ["With divalent europium a hybrid's gap can depend on the code. In HSE06, on the same structures of 18 such crystals, VASP's gap was 6 to about 75% narrower than that of our DFT code, with a median of 13%. The difference was mostly about 0.2 eV, so it matters most in narrow gaps. Our DFT code is probably nearer to HSE06's own result, since its all-electron and PAW gaps agreed within 3% in three such crystals, though no independent code has confirmed that."]}, "notes": ["Eu's 4f electrons are in the valence. Functionals often place such levels poorly, and we haven't tested PBE0 on them."], "caution": "Some of these results are doubtful; see the notes after them.", "structure": {"cell": {"a": 4.235, "c": 18.044}, "sites": [["Eu", "2a", 0, 0, 0], ["In", "4f", "1/3", "2/3", 0.1726], ["As", "4f", "1/3", "2/3", 0.6077]], "relaxed_in": "PBE0", "starting_structure": "a measured one from the Crystallography Open Database", "before_relaxation": {"space_group": "P6_3/mmc", "cell": {"a": 4.207, "c": 17.889}, "sites": [["Eu", "2a", 0, 0, 0], ["In", "4f", "1/3", "2/3", 0.1727], ["As", "4f", "1/3", "2/3", 0.6075]]}}, "values": {"volume_Å3_per_atom": 28.03, "density_g_per_cm3": 6.3, "formation_energy_eV_per_atom": -0.752, "band_gap_eV": 0.34, "least_direct_gap_eV": 0.34, "magnetic_order": "ferromagnetic", "net_spin_moment_μB_per_formula_unit": 7.0, "largest_atomic_spin_moment_μB": 6.93}, "measured": ["Measured at 90 K: a = 4.207 Å and c = 17.889 Å (Goforth et al., Inorganic Chemistry, 2008; COD 4306483). The relaxed volume is 2.2% larger. In the measured cell, the relaxed fractional coordinates put every atom within 0.01 Å of its measured place."], "notes_on_the_results": {"notes": ["Relaxed EuIn₂As₂: space group P6_3/mmc, 10 atoms in the primitive cell, 28.03 Å³ per atom, 6.30 g/cm³", "Neighbours: Eu has 6 As at 3.12 Å [EuAs₆ octahedron, angles 85 to 95°]. In has 3 As at 2.71 Å and 1 In at 2.79 Å [InAs₃, with angles of 103°]. As has 3 In at 2.71 Å and 3 Eu at 3.12 Å. The shortest Eu–In distance is 3.96 Å.", "Formation energy: −0.752 eV per atom, from distorted bcc Eu (space group Cmme, antiferromagnetic in the lowest state that our search found in PBE0), tetragonal In (space group I4/mmm) and grey As (space group R-3m).", "Magnetism: undecided, since PBE0 can't rank its best parallel and opposed orders. The results here are for the one that is ferromagnetic, with a net moment of 7.00 μB per formula unit (μ₀M = 0.582 T). The moments within atomic spheres, whose radii are about 0.4 of each atom's shortest bond and so grow with it, are Eu 6.93 μB. r²SCAN searched the magnetic orders from seven collinear starts, and its best with opposed spins was then relaxed in PBE0, as were parallel spins. In PBE0 it lies 0.7 meV per Eu below them, which is too little to rank them. In r²SCAN itself, the best order with opposed spins lies 0.8 meV per Eu above parallel spins.", "PBE0 began from r²SCAN's result, and ran on a coarser k-mesh. r²SCAN makes this crystal a metal, unlike PBE0, so it can't correct the energy for that mesh, which may leave it off by a few meV per atom.", "r²SCAN had relaxed the crystal to 27.83 Å³ per atom.", "The first relaxation, in r²SCAN, ended with no gap, so PBE0 was also started from the starting structure. That start ended within 4 meV per atom of the first, which is too near to rank them on these k-meshes. The first one's result is given.", "Band gap (PBE0): 0.34 eV, direct, at Γ. Both edges belong to the majority spin. On this structure r²SCAN has no gap."]}, "run_times": {"this_calculation": ["Our DFT code, r²SCAN single point, 14 runs (10 atoms, spin-polarised): from 21 s (72 k-points) to 53 s (288 k-points, light settings) on 4 vCPUs (Intel Xeon), summing to 8.2 min.", "Our DFT code, r²SCAN single point, 22 runs (spin-polarised): from 7 s (10 atoms, 432 k-points) to 4.0 min (40 atoms, 72 k-points, light settings) on 16 vCPUs, summing to 16 min.", "Our DFT code, r²SCAN relaxation (10 atoms, 243 k-points, spin-polarised, 5 steps): 54 s on 16 vCPUs (Intel Xeon).", "Our DFT code, PBE0 single point, 5 runs (10 atoms, spin-polarised): from 36 s (98 k-points) to 2.9 min (72 k-points) on 16 vCPUs, summing to 9.9 min.", "Our DFT code, PBEsol+U single point, 8 runs (10 atoms, 16 k-points, spin-polarised): 5 to 23 s each on 4 vCPUs (Intel Xeon), summing to 1.9 min.", "Our DFT code, PBEsol+U search for the lowest filling of the orbitals, 3 runs (10 atoms, 16 k-points, spin-polarised, light settings): 11 to 40 s each on 4 vCPUs (Intel Xeon), summing to 81 s.", "Our DFT code, PBE0 single point, 4 runs (10 atoms, 72 k-points, spin-polarised): 2.2 to 6.7 min each on 16 vCPUs, summing to 17 min.", "Our DFT code, PBE0 single point (10 atoms, 98 k-points, spin-polarised): 7.0 min on 32 vCPUs (Intel Xeon).", "Our DFT code, PBE0 relaxation, 4 runs (10 atoms, 72 k-points, spin-polarised): from 2.6 min (5 steps) to 10 min (6 steps) on 16 vCPUs, summing to 21 min.", "Our DFT code, r²SCAN single point with band energies, 4 runs (10 atoms, 432 k-points, spin-polarised): from 10 s (bands at 22 k-points) to 34 s (bands at 245 k-points) on 16 vCPUs, summing to 90 s.", "Our DFT code, PBE0 single point with band energies, 3 runs (10 atoms, 98 k-points, spin-polarised): from 58 s (bands at 2 k-points) to 1.8 min (bands at 3 k-points) on 16 vCPUs (AMD EPYC), summing to 4.5 min.", "Our DFT code, PBE0 single point with band energies (10 atoms, 98 k-points, bands at 2 k-points, spin-polarised): 8.6 min on 32 vCPUs (Intel Xeon).", "Together these used 28 vCPU-hours."]}}